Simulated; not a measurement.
{"formula": "Nb4Ru5Al", "space_group": "P4/mmm", "property": "relaxed structure and formation energy", "method": {"name": "r²SCAN", "program": "dft", "known_error": "On alloys and other crystals with few anions or none in our tests, it missed measured formation enthalpies by 0.05 eV per atom and volumes by 1.5% on average. Its competing phases and elements may have used any of our builds. Put on one zero, their energies agreed within 0.13 meV per atom in nine of ten, but about one magnetic run in fifty ended in another state."}, "notes": ["A learned potential took the relaxation's first steps, and DFT finished it. No distortion of lower symmetry was looked for, except any that an order of spins or orbitals brings, so the crystal may be unstable against one.", "The hull is built from a list of measured and predicted phases of these elements, in the same method. Most of those were relaxed by a learned potential and then loosely by DFT, which in a few left the potential's cell as it was.", "In our tests the cohesive energies of 22 transition metals missed by 0.4 eV per atom on average, and a compound carries its elements' errors in proportion.", "The states at the Fermi level are averaged over about 0.1 eV.", "A label such as Nb1 counts that element's sites, in the structure's order.", "The formation energy is relative to bcc Nb, hcp Ru and fcc Al.", "Our list of phases has no other structure of this formula, so none was compared.", "The calculation leaves out spin–orbit coupling, which is strong on Ru, and can change or remove the moments, and with them the order and any gap."], "caution": "Some of these results are doubtful; see the notes after them.", "structure": {"cell": {"a": 3.083, "c": 16.118}, "sites": [["Nb", "2g", 0, 0, 0.1042], ["Nb", "2g", 0, 0, 0.3103], ["Ru", "1c", 0.5, 0.5, 0], ["Ru", "2h", 0.5, 0.5, 0.2121], ["Ru", "2h", 0.5, 0.5, 0.407], ["Al", "1b", 0, 0, 0.5]], "relaxed_in": "r²SCAN", "before_relaxation": {"source": "a calculated one from the Alexandria database", "space_group": "P4/mmm", "cell": {"a": 3.088, "c": 16.378}, "sites": [["Nb", "2g", 0, 0, 0.1043], ["Nb", "2g", 0, 0, 0.3109], ["Ru", "1c", 0.5, 0.5, 0], ["Ru", "2h", 0.5, 0.5, 0.2101], ["Ru", "2h", 0.5, 0.5, 0.4081], ["Al", "1b", 0, 0, 0.5]]}}, "values": {"formation_energy_eV_per_atom": -0.395, "energy_above_hull_meV_per_atom": 90, "cohesive_energy_eV_per_atom": 6.48, "band_gap_eV": 0.0, "states_at_fermi_level_per_eV_per_atom": 0.68, "unenhanced_sommerfeld_coefficient_mJ_per_K2_per_mol_of_atoms": 1.61, "density_g_per_cm3": 9.8, "volume_Å3_per_atom": 15.32, "magnetic_order": "ferromagnetic", "kind_of_order_is_decided_in_this_method": false, "net_moment_μB_per_formula_unit": 1.03, "dimensions_of_bonding": 3, "is_polar": false, "nearest_neighbours_Å": {"Ru–Al": 2.65, "Nb–Ru": 2.68}, "neighbours": {"Nb1": "8 Ru (4 at 2.75 and 4 at 2.79 Å) and 6 Nb (4 at 3.08, 1 at 3.32 and 1 at 3.36 Å)", "Nb2": "8 Ru (4 at 2.68 and 4 at 2.69 Å), 1 Al at 3.06 Å and 5 Nb (4 at 3.08 and 1 at 3.32 Å)", "Ru1": "8 Nb at 2.75 Å and 4 Ru at 3.08 Å", "Ru2": "8 Nb (4 at 2.69 and 4 at 2.79 Å) and 5 Ru (4 at 3.08 and 1 at 3.14 Å)", "Ru3": "4 Al at 2.65 Å, 4 Nb at 2.68 Å and 6 Ru (1 at 3.00, 4 at 3.08 and 1 at 3.14 Å)", "Al": "8 Ru at 2.65 Å, 2 Nb at 3.06 Å and 4 Al at 3.08 Å"}, "lowest_mixture_of_other_formulas": [{"formula": "NbRu", "space_group": "Immm", "share_of_atoms": 0.6, "formation_energy_eV_per_atom": -0.309, "structure_is_by_analogy": true}, {"formula": "Ru2NbAl", "space_group": "Fm-3m", "share_of_atoms": 0.4, "formation_energy_eV_per_atom": -0.749, "structure_is_from": "the Materials Project"}], "energy_above_that_mixture_meV_per_atom": 90}, "notes_on_the_results": {"notes": ["Another state ties with parallel spins, which are shown by convention.", "The magnetic order is undecided, since the lowest states are too close to rank with confidence. DFT often gives a metal weak moments that the real one lacks, so this one's may not be real."]}, "run_times": {"relaxation_and_ground_state": ["The learned potential PET-MAD, first guess at the structure, which DFT may not use (10 atoms): 10 s on 4 vCPUs (Intel Xeon).", "r²SCAN single point, 6 runs (10 atoms): from 8 s (256 k-points, light settings) to 31 s (576 k-points, spin-polarised) on 4 vCPUs (AMD EPYC), summing to 1.8 min.", "r²SCAN single point, 10 runs (20 atoms, spin-polarised): from 11 s to 23 s (both of those: 128 k-points, light settings) on 16 vCPUs, summing to 2.7 min.", "r²SCAN relaxation (10 atoms, 288 k-points, spin-polarised, 8 steps): 18 s on 16 vCPUs (AMD EPYC).", "r²SCAN single point with band energies (10 atoms, 576 k-points, bands at 162 k-points, spin-polarised): 19 s on 16 vCPUs (AMD EPYC).", "Together these used 61 vCPU-minutes."]}}